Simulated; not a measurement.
{"formula": "Ta2H", "space_group": "C222", "property": "orbital make-up of the electronic states", "method": {"name": "r²SCAN, with Löwdin's projections of the states", "program": "our DFT code", "known_error": "In our tests on 61 crystals, our DFT code and VASP agreed within 0.05 eV on a centre and 1 point on a share nine times in ten, but another choice of orbitals often changes a share by 10 to 60% of itself, and typically moves a centre by 0.1 eV, or by 0.3 for an early metal's d and 0.7 for a metal's p."}, "notes": ["Our DFT code projects the states on free atoms' orbitals, made orthogonal by Löwdin's method, and our own script averages over energy, so counts and shares are approximate.", "A shell's centre is the mean energy of the middle 80% of its filled states, over all its element's atoms, and its marks are the means around their 10% and 90% points. Its count includes its share of the bonds, so a formally empty shell has one too.", "Energies are from the Fermi level, and states are counted down to −12 eV, or −17 for Ta 5d. A shell may have gaps between its marks, so its centre is a mean and needn't be a level. Weight in a distant band can pull a mark far out, and the centre too.", "Densities of states are of both spins, and are converged to about 5%, except beside narrow peaks and in dips. Those at the Fermi level are averaged over about 0.1 eV, so beside a steep edge they take in its tail.", "The rest of the states lies in shells that aren't named, such as most elements' outer s, or in no orbital, as between the atoms. Most metals' empty p shells aren't projected on, so their neighbours' counts and shares take in part of that weight.", "These states are calculated without spin–orbit coupling, which would split Ta 5d."], "caution": "The crystal's structure or ground state is in some doubt; see the notes after the results.", "structure": {"cell": {"a": 3.422, "b": 4.745, "c": 4.764}, "sites": [["Ta", "4k", 0.25, 0.25, 0.264], ["H", "2a", 0, 0, 0]], "relaxed_in": "r²SCAN", "starting_structure": "a calculated one from the Materials Project"}, "values": {"filled_shells": {"Ta 5d": {"electrons_per_atom": 4.0, "centre_eV": -1.96, "lower_mark_eV": -5.2, "upper_mark_eV": -0.5}, "H 1s": {"electrons_per_atom": 1.1, "centre_eV": -7.21, "lower_mark_eV": -8.8, "upper_mark_eV": -2.1}}, "states_at_the_fermi_level_per_eV_per_atom": 0.48, "mean_states_per_eV_per_atom_in_ranges_from_the_fermi_level": {"−1.5 to 0 eV": 0.86, "−0.3 to 0 eV": 0.53, "0 to 0.3 eV": 0.44, "0 to 1.5 eV": 0.29}, "shares_at_the_fermi_level_percent": {"Ta 5d": 90, "the rest": 10}, "states_at_the_fermi_level_per_eV_per_atom_of_its_element": {"Ta 5d": 0.65, "H 1s": 0.007}}, "ground_state": {"method": "r²SCAN", "program": "our DFT code", "energy_above_hull_meV_per_atom": 0, "magnetic_order": "none"}, "notes_on_the_results": {"notes": ["Within 1.5 eV of the Fermi level the density of states, per eV and atom and averaged over about 0.1 eV, is highest (1.21) at −0.95 eV. It stays above half of that from −2.38 to −0.28 eV. Within 1.5 eV of the Fermi level it is lowest (0.16) at +0.70 eV.", "The remaining notes are on the crystal's structure and ground state.", "Learned potentials relaxed some other structures of this formula and put them higher, and DFT didn't calculate them, so one may still be lower."]}, "run_times": {"this_property": ["Our DFT code, r²SCAN single point with density of states (3 atoms, 1,352 k-points, 8,064-point k-mesh for the density of states): 24 s on 4 vCPUs (AMD EPYC)."]}}